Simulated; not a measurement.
{"film": "amorphous In₂O₃", "defect": "one H in an oxygen vacancy", "series": "Single H atoms in oxygen vacancies in amorphous In₂O₃, from site to site", "method": "Plane-wave PAW DFT in our DFT code, at the one k-point (¼, ¼, ¼) and at the film's own fixed lattice. r²SCAN found the structures, with the middle of a smooth cutoff at 330 eV in the searches and then at 540 eV. HSE06, DD-PBE0 and HISS are single points at those structures, at 510 eV. DD-PBE0 has 1/ε∞ = 0.243 of exact exchange, by the film's calculated ε∞, and HISS is a double range-separated hybrid. An even number of electrons was relaxed without spin, and then tested for a lower magnetic state in r²SCAN, but in the hybrids only at saddles with a narrow gap. \"HSE06, relaxed\" is no single point, but has each structure converged again in HSE06. At each charge DFT relaxed starting structures about the site, and for a full shell that stayed there a learned potential proposed more. The lowest form at the site was taken, which needn't be the lowest in the cell. Where hops were searched, it then settled, step by step, into any lower minimum that it reaches with its electrons kept, either over less than 0.2 eV or, if that minimum is no hop away, by a way no higher than its lowest hop. Values are for the settled form unless they say otherwise. Only forms with the H on metal were searched, and a hydroxyl beside trapped electrons may lie lower. Further electrons count as the defect's if a metal within 4.2 Å of the H has a good share of them, so their trap may be a new bond beside it. Some starts at −1 moved metals or an O by 1 to 3 Å to make room for one, and how fast such a form arises is unknown. The learned potential followed up only the first round of those starts, and only where that gave a new or lower form. A formation energy has the Fermi level at the conduction edge, counts O from ½O₂ and H from ½H₂ at rest, and has Kumagai and Oba's correction for a charge's images. A level (q/q′) is the Fermi level at which those charges tie. Levels are counted from the same method's conduction edge in the perfect cell, with its atoms at rest, so a negative one is in the gap and a positive one in the band. That edge is at Γ, from a 2×2×2 mesh. Electrons that spread over more than a quarter of the atoms are the band's, and give no value. Atoms' shares and charges, lengths and harmonic wavenumbers are r²SCAN's. A free energy adds the ideal gas and three modes for each atom that comes or goes, and no other change in the film's vibrations or edges. To see whether the glass itself had relaxed, each full shell's form was undone, with any missing O put back in the best of up to 25 holes. A form one hop away wasn't, and may include such a gain. It's the end of one of the lowest few hops, and others may end lower. In, Ga and Zn count as bonded to O within 2.65, 2.35 and 2.5 Å, and to H within 2.45, 2.2 and 2.25. A bond to O is broken or made if it passes that by 0.15 Å on both sides. Coordinates are in Å from the O, the vacant site, the H or the middle of two H.", "film's_making": "The film is modelled by 7 cubic, periodic and stoichiometric cells of 180 atoms, with no surface and no hydrogen of their own. A learned potential cooled each from a melt, at 30 K/ps from 1,900 to 700 K, at no pressure. Most compositions were cooled more slowly, but those like this one then tend to crystallise. 5 more of this film's cells were dropped for beginning to crystallise. r²SCAN relaxed the cells to zero pressure, though a cube keeps a shear stress of about 1 GPa, and aged them: it put a vacancy (neutral, and +2) or a proton at each O, or a hydride beside each metal atom, relaxed, undid that and relaxed again, and kept any form that was over 0.04 eV lower with no O–O or metal–metal bond. A wider search can still find lower ones. A sputtered or ALD film isn't made so, and its structure may differ.", "known_errors": "At 34 sites r²SCAN's search was repeated with twice the effort and another seed. Of their 60 forms, 49 kept their energy within 0.05 eV. Seven came out lower, by up to 0.4 eV (about 30% of r²SCAN's gap), and four higher, by up to 0.75. Forms in five compositions were relaxed again in cells eight times as large, in r²SCAN at the lower cutoff and with no new search. Some bare vacancies then gave their electrons to the band, and fell by 0.4 to 1.5 eV (30% of r²SCAN's gap or more), so the small cell can hold forms that a film wouldn't. They were all three neutral ones whose filled level lay within 0.3 eV of the conduction edge, three of 13 from there to 0.7, and seven of nine at +1 within 0.6, but none of 13 deeper forms. With electrons kept at the defect, 39 levels moved by 0.05 eV (root mean square; 4% of that gap), and 81 formation energies by 0.06, but 20 others, in which more than five atoms move over 0.5 Å, by 0.18 (15%). At the same structures, 16 r²SCAN levels differed in VASP by 0.04 eV, and 40 formation energies by 0.07 (root mean squares; 3 and 5% of the gap). From each method's conduction edge, 29 levels lay on average 0.57 eV higher in r²SCAN than in the RPA with G₀W₀'s edge, and 0.40 higher in HSE06 (19 and 14% of G₀W₀'s gap). DD-PBE0's and HISS's differed from the RPA's by 2 and 5% of it (root mean squares), though their gaps are 17% wider. Those tests were made before starts that rearrange the film were added at −1. With about twice the starts, that form's energy then stayed within 0.05 eV at 11 of 16 sites, fell at two, by up to 0.7 eV (about half of r²SCAN's gap), and rose at three, by up to 0.5. In cells eight times as large, 20 forms with two electrons trapped beside one H were relaxed again too. Five of the nine whose filled level lay over r²SCAN's conduction edge or within 0.3 eV of it gave them to the band, but none of 11 deeper ones. With their electrons kept, their levels moved by 0.05 eV (root mean square; 3% of r²SCAN's gap). ", "lab_check": "We found no measured thermodynamic level or formation energy of this defect in an amorphous film, so those and their trends with composition are unchecked. In crystalline ZnO, r²SCAN makes H on an O site a shallow donor, as is observed. Five of hydrogen's harmonic wavenumbers in crystalline ZnO and In₂O₃ were 5.3% from measured ones in r²SCAN (root mean square, with the stretches' anharmonicity taken out), which just misses our bar of 5%. This defect's two were 8% low and 5% high. HSE06's gap of amorphous InGaZnO₄ is 21% under measured ones, and DD-PBE0's and HISS's are 8 to 9% over.", "cell": {"atoms": "In72 O108", "side_Å": 13.44, "film's_density_g/cm³": 6.77}, "site": "cell 4, site 148 (In4), an O that was chosen at random, apart from its cell's others", "that_O_in_the_perfect_film": {"its_metals_(and_how_many_O_each_has)": "In at 2.05 Å (6 O), In at 2.11 Å (6 O), In at 2.20 Å (6 O), In at 2.23 Å (6 O)", "Bader_charge_e": -1.3, "electron's_potential_energy_over_the_mean_at_O_eV": -0.08, "atoms_within_3.5_Å_xyz": "O 0.00 0.00 0.00; In 1.43 -1.24 -0.79; In -0.40 1.10 1.76; In 0.28 1.75 -1.31; In -1.76 -0.86 -1.06; O 0.96 0.12 -2.59; O -1.74 0.99 -1.98; O -0.53 2.75 0.36; O -2.44 0.77 1.29; O -0.33 -2.54 -1.48; O -2.19 -2.12 0.54; O 1.33 -2.92 0.52; O -0.01 -0.23 3.28; O 2.20 2.39 -0.76; O 1.40 2.12 2.37"}, "cell's_gap_eV": {"r²SCAN": 0.99, "HSE06": 1.93, "DD-PBE0": 2.55, "HISS": 2.83, "HSE06, relaxed": 2.04}, "calculated_static_permittivity_in_the_correction": 15.9, "charges": [{"charge": "+1", "starting_structures": "24", "hydrogen_is": "H on metal", "hydrogen": [{"nearest_O_Å": 2.763, "its_metals": "In at 1.91 Å (5 O), In at 2.06 Å (5 O), In at 2.36 Å (5 O)", "Bader_charge_e": -0.5}], "from_the_chosen_site_Å": 0.35, "film's_change": {"furthest_move": "O by 0.32 Å", "bonds_made": "1 In–O"}, "atoms_within_3.5_Å_xyz": "H 0.00 0.00 0.00; In 1.08 -1.23 -0.97; In -0.69 1.08 1.61; In 0.04 1.80 -1.53; O -0.92 2.60 0.13; O 0.70 0.11 -2.69; In -2.29 -0.98 -1.41; O -1.91 0.90 -2.07; O -2.69 0.66 1.08; O -0.69 -2.44 -1.68; O -0.27 -0.32 3.04; O 0.99 -2.89 0.34; O 1.94 2.36 -0.91; O 1.13 2.08 2.16; O 2.51 -0.70 1.88; O 3.11 -0.53 -0.80; O -2.50 -2.16 0.30", "H's_wavenumbers_cm⁻¹": [1394, 766, 593], "formation_energy_eV": {"r²SCAN": 2.74, "HSE06": 2.66, "DD-PBE0": 2.94, "HISS": 3.28, "HSE06, relaxed": 2.71}, "of_which_the_images'_correction_in_r²SCAN_eV": 0.08, "a_lower_form_one_hop_away": {"hop": "from H on metal to a hydroxyl", "barrier_in_r²SCAN_eV": 1.19, "formation_energy_eV": {"r²SCAN": 2.56, "HSE06": 2.42, "DD-PBE0": 2.71, "HISS": 3.27, "HSE06, relaxed": 2.48}}, "to_add_for_a_free_energy_eV": {"for its O, against 0.2 bar of O₂": {"100 °C": -0.4}, "for its H, against 0.05 bar of H₂": {"100 °C": 0.28, "250 °C": 0.4}, "note": "Those two gases can't be in equilibrium together. In H₂, water sets a far lower potential for O, which wasn't calculated."}}, {"charge": "0", "starting_structures": "6, of which 5 gave electrons to the conduction band", "hydrogen_is": "H on metal", "hydrogen": [{"nearest_O_Å": 2.82, "its_metals": "In at 1.98 Å (5 O), In at 2.00 Å (4 O), In at 2.27 Å (4 O)", "Bader_charge_e": -0.49}], "trapped_electrons": {"of_the_highest_filled_level": "In with 5 O has 10% (and gains 0.23 e), In with 4 O has 8% (and gains 0.25 e), In with 4 O has 7% (and gains 0.30 e)", "closest_of_those_metals": "In–In at 3.25 Å, against 3.20 in the perfect film"}, "from_the_chosen_site_Å": 0.4, "film's_change": {"furthest_move": "O by 3.01 Å", "move_over_0.5_Å": "5 O", "bonds_broken": "3 In–O", "bonds_made": "6 In–O"}, "trapped_electrons'_Kohn–Sham_level_eV": {"r²SCAN": 0.28, "HSE06": -0.01, "DD-PBE0": -0.57, "HISS": -0.4}, "formation_energy_eV": {"r²SCAN": 6.18, "HSE06": 5.98, "DD-PBE0": 6.0, "HISS": 6.44}}, {"charge": "−1", "starting_structures": "91, of which 74 gave electrons to the conduction band and 4 went to another place or bonding", "hydrogen_is": "H on metal", "hydrogen": [{"nearest_O_Å": 2.749, "its_metals": "In at 1.87 Å (5 O), In at 2.02 Å (5 O), In at 2.35 Å (5 O)", "Bader_charge_e": -0.5}], "trapped_electrons": {"of_the_highest_filled_level": "In with 4 O has 11% (and gains 0.39 e), In with 4 O has 10% (and gains 0.39 e)", "closest_of_those_metals": "In–In at 2.72 Å, against 3.01 in the perfect film"}, "from_the_chosen_site_Å": 0.49, "film's_change": {"furthest_move": "O by 1.49 Å", "move_over_0.5_Å": "2 O and 2 In", "bonds_broken": "4 In–O", "bonds_made": "2 In–O"}, "atoms_within_3.5_Å_xyz": "H 0.00 0.00 0.00; In 0.89 -1.30 -1.00; In -0.81 1.00 1.55; In -0.12 1.72 -1.60; O -0.89 2.60 0.11; O 0.59 0.06 -2.74; O -2.77 0.53 0.86; O -2.02 0.81 -2.13; O -0.98 -2.45 -1.54; O 1.78 2.30 -1.01; O 1.04 2.02 2.12; O 2.39 -0.78 1.85; O -0.33 -0.23 3.11; O 2.96 -0.61 -0.83; In -2.65 -0.99 -1.36; O 0.99 -3.06 0.21; O -1.79 -2.28 1.57", "H's_wavenumbers_cm⁻¹": [1513, 740, 602], "trapped_electrons'_Kohn–Sham_level_eV": {"r²SCAN": 0.37, "HSE06": 0.08, "DD-PBE0": -0.47, "HISS": -0.18, "HSE06, relaxed": -0.3}, "formation_energy_eV": {"r²SCAN": 5.38, "HSE06": 5.18, "DD-PBE0": 4.93, "HISS": 5.43, "HSE06, relaxed": 5.06}, "of_which_the_images'_correction_in_r²SCAN_eV": 0.06, "to_add_for_a_free_energy_eV": {"for its O, against 0.2 bar of O₂": {"100 °C": -0.4}, "for its H, against 0.05 bar of H₂": {"100 °C": 0.29}, "note": "Those two gases can't be in equilibrium together. In H₂, water sets a far lower potential for O, which wasn't calculated."}}], "level_(+1/−1)_from_the_conduction_edge_eV": {"r²SCAN": 1.32, "HSE06": 1.26, "DD-PBE0": 0.99, "HISS": 1.07, "HSE06, relaxed": 1.17}, "that_level_with_the_lower_forms_one_hop_away_eV": {"r²SCAN": 1.41, "HSE06": 1.38, "DD-PBE0": 1.11, "HISS": 1.08, "HSE06, relaxed": 1.29}, "stable_charge_at_the_conduction_edge,_before_any_hop": {"r²SCAN": "+1", "HSE06": "+1", "DD-PBE0": "+1", "HISS": "+1", "HSE06, relaxed": "+1"}, "those_methods_agree_on_it": true, "formation_energy_of_this_site's_vacancy_with_no_H,_before_any_settling_elsewhere,_by_charge_eV": {"+2": {"r²SCAN": 3.05, "HSE06": 3.06, "DD-PBE0": 3.63, "HISS": 4.15, "HSE06, relaxed": 3.14}, "0": {"r²SCAN": 3.57, "HSE06": 3.32, "DD-PBE0": 3.33, "HISS": 3.79, "HSE06, relaxed": 3.32}}, "energy_of_filling_it_from_H₂,_for_each_H,_with_electrons_at_the_conduction_edge_eV": {"from charge 0 to +1": {"r²SCAN": -0.83, "HSE06": -0.66, "DD-PBE0": -0.38, "HISS": -0.51, "HSE06, relaxed": -0.61}, "from charge +2 to +1": {"r²SCAN": -0.31, "HSE06": -0.4, "DD-PBE0": -0.68, "HISS": -0.87, "HSE06, relaxed": -0.43}}, "notes": ["At charge 0, in relaxed HSE06, the electrons lie in the conduction band, so there is no value.", "At charge 0, in r²SCAN, HSE06, DD-PBE0 and HISS, the highest filled level lies over the conduction edge or within 0.6 eV of it, so in a larger cell the band may take its electrons.", "At charge 0, the program warns of gap_may_close in relaxed HSE06.", "At charge 0, relaxing in HSE06 led to another structure, with a move of 1.3 Å, so that has no value.", "At charge 0, the form given is a separate and much higher structure, and not the lowest charge's form with one electron fewer, so no level is taken from it.", "At charge −1, in r²SCAN, HSE06 and HISS, the highest filled level lies over the conduction edge or within 0.3 eV of it, so in a larger cell the band may take its electrons.", "At charge −1, a start in which the vacancy or its H went to another place or bonding lay 0.2 eV lower in the search."], "note_on_the_runs": "A run of rough relaxations has up to four, with the time of all and the steps of the longest.", "run_times": ["rough r²SCAN relaxations of a search, in our DFT code, 12 runs (180 atoms): 78 to 428 s each on 8 vCPUs (AMD EPYC).", "relaxations with a learned potential, and not DFT (180 atoms): 8 s on one shared H100.", "rough r²SCAN relaxations of a search, in our DFT code, 42 runs (180 atoms): 224 to 3,351 s each on 4 vCPUs (AMD EPYC, AMD EPYC 9755, Intel Xeon).", "r²SCAN relaxation and single point, in our DFT code, 3 runs (180 atoms): 313 to 621 s each on 8 vCPUs (AMD EPYC 9755, Intel Xeon).", "single points in HSE06, DD-PBE0, HISS, with the search for lower states, in our DFT code, 2 runs (180 atoms): 40 to 52 s each on one H200.", "HSE06 relaxation and single point, in our DFT code, 2 runs (180 atoms): 28 to 30 s each on one H200.", "r²SCAN force constants by finite differences, in our DFT code, 3 runs (180 atoms): 355 to 379 s each on 8 vCPUs (AMD EPYC, AMD EPYC 9755).", "single points in HSE06, DD-PBE0, HISS, with the search for lower states, in our DFT code, 2 runs (180 atoms): 46 to 148 s each on one H100.", "HSE06 relaxation and single point, in our DFT code, 2 runs (180 atoms): 28 to 87 s each on one H100.", "the molecule O₂ in each method, in our DFT code (2 atoms): 53 s on one H200.", "the molecule H₂ in each method, in our DFT code (2 atoms): 69 s on one H200.", "rough r²SCAN relaxations of a search, in our DFT code (180 atoms): 16 s on one H200.", "r²SCAN relaxation and single point, in our DFT code (180 atoms): 17 s on one H200.", "single points in r²SCAN, HSE06, DD-PBE0, HISS, with the search for lower states, in our DFT code (180 atoms): 139 s on one H200.", "single points in HSE06, with the search for lower states, in our DFT code (180 atoms): 42 s on one H200."]}